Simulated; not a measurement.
{"material": "amorphous Ti₄₉Nb₃₇Si₁₄ oxide", "family": "optical oxide films and glasses", "design": {"base": "Ti", "second": "Si", "second_percent": 14, "third": "Nb", "third_percent": 37, "fourth": null, "fourth_percent": 0}, "nominal_atomic_percent": {"Nb": 11.62, "O": 68.6, "Si": 4.4, "Ti": 15.38}, "method": "One cell of this glass, which learned potentials quenched from the melt and DFT then relaxed. One cell's values scatter about the glass's. Springs kept the hot anions from pairing. So fast a quench leaves more disorder than a real glass has, and the composition may really crystallise or unmix. VASP then calculated the cells in r²SCAN+rVV10 at one k-point, without spin. A cell counts as relaxed if no force is over 0.15 eV/Å. A learned potential proposes how the ions follow a strain or a field, and directions in which it slides are pinned. That can leave one cell's modulus a fifth too high. The moduli are Voigt's averages, an upper bound. Neighbours are counted within 1.32 times the cation's usual distance to its three nearest anions, and their means are over the cations. The mean bond length averages each kind of bond's median. The formation energy is from the elements' crystals and molecules, whose runs had their own cutoff and k-meshes, with no correction. The electrons' responses are plain r²SCAN's. The spectrum is of independent electrons on a finer mesh, with the empty bands raised by HSE06's shift. Tauc's line is fitted where α is 30,000 to 200,000 per cm, and no gap is given where it ends well below the cells' lowest transitions. The index is at 633 nm, from ε∞ in a finite field, with that spectrum's dispersion.", "check_against_measurements": {"summary": "Against measurements on dense films and bulk glasses of oxides and oxynitrides, this method's mean error, and its root-mean-square error in a change, were: density 1% low and 5% (45 cases); Young's modulus 18% low and 21% (29 cases); index 1% high and 3% (34 cases); dielectric constant κ 3% low and 37% (76 cases); Tauc gap 13% low and 23% (31 cases, and 1 with no value). Over amorphous materials of all sorts, they were 1% high and 2% for 50 bond lengths, and 1% high and 13% for 53 coordination numbers. No formation energy or thermal conductivity was compared.", "properties": {"density": {"bar": "met", "least_change_taken_as_resolved": "12%"}, "Young's modulus": {"bar": "missed, with an error in a change of 21% (23% among films), against a bar of 11% and 64% for predicting no change", "least_change_taken_as_resolved": "26%"}, "refractive index": {"bar": "missed, with an error in a change of 4.1% among films, against a bar of 3.5% and 19% for predicting no change", "least_change_taken_as_resolved": "7%"}, "dielectric constant κ": {"bar": "missed, with an error in a change of 37% (45% among films), against a bar of 15% and 90% for predicting no change", "least_change_taken_as_resolved": "57%"}, "Tauc gap": {"bar": "missed, with an error in a change of 23%, against a bar of 9% and 39% for predicting no change", "least_change_taken_as_resolved": "26%"}, "mean bond length": {"bar": "missed, with an error in a change of 2.7% among films, against a bar of 2% and 22% for predicting no change", "least_change_taken_as_resolved": "4%"}, "mean coordination number": {"bar": "missed, with an error in a change of 13% (15% among films), against a bar of 10% and 69% for predicting no change", "least_change_taken_as_resolved": "17%"}}}, "atoms_in_the_cell": {"Nb": 12, "O": 70, "Si": 5, "Ti": 15}, "density_g_per_cm3": 3.823, "youngs_modulus_gpa": 89.581, "mean_coordination": 5.25, "mean_bond_length_angstrom": 1.894, "formation_energy_ev_per_atom": -3.052, "static_dielectric_constant": 17.861, "refractive_index": 2.147, "tauc_gap_ev": 4.269, "bulk_modulus_gpa": 75.889, "shear_modulus_gpa": 34.368, "electronic_dielectric_constant": 4.376, "hse06_gap_between_levels_at_gamma_ev": 4.184, "failures": [], "structure_from_the_learned_potential": {"cubic_cell_side_angstrom": 11.016, "positions_angstrom": {"Nb": [[0.294, 9.026, 3.501], [6.011, 0.466, 9.475], [7.524, 8.319, 1.408], [4.535, 6.814, 0.267], [9.473, 2.882, 7.16], [3.646, 4.213, 1.353], [3.127, 2.875, 9.477], [7.308, 5.19, 9.237], [1.303, 5.291, 4.058], [7.213, 5.403, 5.514], [0.123, 3.693, 1.397], [2.713, 0.187, 7.813]], "O": [[1.071, 8.083, 8.197], [9.055, 1.995, 3.508], [8.347, 1.364, 1.052], [0.244, 5.589, 5.737], [1.158, 10.622, 7.06], [5.279, 5.348, 1.086], [2.852, 0.34, 0.902], [2.72, 6.439, 6.924], [5.553, 0.084, 0.208], [7.373, 3.996, 10.738], [0.277, 5.55, 8.547], [7.525, 1.424, 9.651], [8.872, 5.614, 4.144], [4.328, 2.447, 5.036], [9.167, 3.879, 1.665], [6.955, 3.895, 4.031], [2.893, 5.732, 0.608], [0.177, 10.876, 10.994], [9.362, 8.465, 4.082], [2.686, 4.33, 8.507], [4.165, 8.346, 4.486], [6.826, 7.804, 3.158], [6.079, 10.055, 8.226], [0.513, 8.514, 5.343], [9.435, 10.021, 6.406], [2.017, 3.115, 0.171], [4.436, 3.398, 10.671], [2.766, 6.323, 4.233], [0.584, 1.826, 2.001], [6.184, 1.446, 2.787], [4.133, 10.722, 6.574], [0.303, 3.266, 7.297], [2.233, 4.079, 5.528], [4.029, 2.306, 2.162], [8.673, 6.415, 9.279], [4.56, 1.473, 8.875], [10.491, 2.83, 10.835], [9.905, 7.436, 6.959], [1.988, 1.25, 9.447], [8.847, 3.494, 8.776], [7.65, 9.945, 2.531], [10.242, 1.405, 5.625], [6.08, 8.121, 0.348], [6.948, 4.968, 7.349], [3.465, 7.206, 9.729], [8.494, 9.446, 0.151], [7.828, 7.156, 5.627], [5.841, 6.11, 9.717], [1.864, 4.262, 2.472], [3.943, 7.897, 1.758], [1.765, 1.713, 4.613], [4.496, 8.17, 7.074], [8.768, 6.863, 1.243], [0.088, 5.587, 1.071], [5.39, 5.805, 5.342], [2.102, 9.148, 3.093], [0.166, 6.724, 3.53], [6.35, 9.405, 5.676], [10.875, 10.813, 3.535], [10.721, 7.581, 10.54], [2.805, 2.063, 7.1], [3.154, 9.727, 8.821], [8.786, 3.953, 5.871], [10.035, 9.31, 8.813], [8.269, 1.328, 7.033], [8.02, 0.008, 4.599], [4.481, 10.265, 2.843], [10.765, 8.463, 1.697], [4.388, 4.472, 3.137], [10.82, 3.703, 3.603]], "Si": [[2.799, 2.552, 5.561], [8.929, 0.415, 5.866], [5.286, 9.597, 6.846], [10.374, 7.006, 1.024], [3.709, 8.848, 3.031]], "Ti": [[1.371, 1.128, 0.343], [4.522, 0.593, 1.678], [5.248, 3.001, 3.601], [3.963, 6.902, 5.575], [7.544, 8.98, 4.363], [2.895, 7.88, 8.249], [8.579, 2.643, 10.79], [10.178, 9.449, 10.569], [10.921, 9.204, 7.033], [9.879, 6.936, 5.119], [1.308, 4.831, 7.222], [8.835, 3.847, 3.454], [0.1, 1.639, 3.908], [7.855, 0.788, 2.715], [10.378, 7.04, 8.707]]}}, "structure_relaxed_by_dft": {"cubic_cell_side_angstrom": 11.034, "positions_angstrom": {"Nb": [[0.316, 9.028, 3.542], [6.037, 0.458, 9.477], [7.522, 8.315, 1.418], [4.53, 6.809, 0.261], [9.518, 2.904, 7.211], [3.664, 4.206, 1.362], [3.127, 2.9, 9.465], [7.243, 5.164, 9.226], [1.312, 5.294, 4.071], [7.154, 5.272, 5.579], [0.173, 3.698, 1.362], [2.796, 0.212, 7.822]], "O": [[1.08, 8.208, 8.244], [9.099, 2.01, 3.464], [8.387, 1.358, 1.025], [0.212, 5.561, 5.733], [1.204, 10.716, 7.108], [5.284, 5.339, 1.09], [2.844, 0.338, 0.891], [2.672, 6.508, 6.924], [5.579, 0.065, 0.197], [7.344, 4.004, 10.734], [0.257, 5.668, 8.518], [7.533, 1.435, 9.67], [8.817, 5.578, 4.075], [4.311, 2.433, 5.031], [9.178, 3.853, 1.567], [6.97, 3.809, 4.079], [2.892, 5.702, 0.59], [0.165, 10.879, 10.993], [9.386, 8.455, 4.24], [2.672, 4.389, 8.545], [4.149, 8.379, 4.501], [6.872, 7.853, 3.192], [6.129, 10.061, 8.231], [0.704, 8.683, 5.366], [9.526, 10.104, 6.442], [2.006, 3.124, 0.178], [4.424, 3.401, 10.671], [2.777, 6.329, 4.205], [0.584, 1.835, 1.986], [6.206, 1.415, 2.755], [4.192, 10.736, 6.571], [0.333, 3.296, 7.345], [2.246, 4.127, 5.545], [4.05, 2.298, 2.138], [8.625, 6.404, 9.176], [4.57, 1.464, 8.895], [10.543, 2.797, 10.831], [10.004, 7.503, 6.907], [2.007, 1.27, 9.465], [8.899, 3.504, 8.839], [7.726, 9.965, 2.536], [10.247, 1.481, 5.621], [6.069, 8.124, 0.37], [6.795, 4.746, 7.402], [3.422, 7.245, 9.771], [8.498, 9.442, 0.162], [7.88, 6.937, 5.799], [5.805, 6.128, 9.728], [1.887, 4.25, 2.488], [3.958, 7.855, 1.787], [1.733, 1.762, 4.631], [4.505, 8.183, 7.098], [8.739, 6.84, 1.229], [0.082, 5.611, 1.128], [5.352, 5.795, 5.384], [2.097, 9.152, 3.034], [0.159, 6.769, 3.614], [6.424, 9.345, 5.705], [10.873, 10.829, 3.542], [10.677, 7.581, 10.557], [2.835, 2.113, 7.129], [3.203, 9.779, 8.855], [8.838, 4.059, 5.998], [9.977, 9.26, 8.814], [8.281, 1.371, 7.052], [8.049, 0.051, 4.618], [4.491, 10.262, 2.812], [10.719, 8.447, 1.753], [4.42, 4.442, 3.151], [10.813, 3.751, 3.536]], "Si": [[2.784, 2.586, 5.577], [8.965, 0.456, 5.894], [5.334, 9.591, 6.855], [10.351, 7.016, 1.031], [3.708, 8.85, 3.025]], "Ti": [[1.364, 1.122, 0.305], [4.522, 0.571, 1.641], [5.256, 2.949, 3.599], [3.942, 6.923, 5.586], [7.612, 9.09, 4.343], [2.894, 7.932, 8.276], [8.613, 2.679, 10.803], [10.162, 9.46, 10.559], [0.004, 9.258, 7.006], [9.819, 6.811, 5.143], [1.294, 4.883, 7.275], [8.843, 3.862, 3.356], [0.079, 1.629, 3.879], [7.892, 0.796, 2.679], [10.275, 7.123, 8.695]]}}, "run_times": ["melt and quench on the learned potential PET-MAD-S 1.6 (with VASP's single points, to correct its pressure), 6 runs (98 to 102 atoms): 7,149 to 8,272 s each on 4 vCPUs (AMD EPYC).", "r²SCAN+rVV10 relaxation in VASP, 6 runs (98 to 102 atoms): 333 to 7,093 s each on 16 vCPUs (AMD EPYC, Intel Xeon).", "r²SCAN response to a field in VASP, 4 runs (99 to 102 atoms): 1,188 to 4,047 s each on 16 vCPUs (AMD EPYC, Intel Xeon).", "r²SCAN+rVV10 force constants in VASP, 4 runs (99 to 102 atoms): 608 to 1,056 s each on 16 vCPUs (AMD EPYC, Intel Xeon).", "r²SCAN+rVV10 elastic constants in VASP, 6 runs (98 to 102 atoms): 1,178 to 2,481 s each on 16 vCPUs (AMD EPYC).", "HSE06 levels in VASP, 4 runs (99 to 102 atoms): 295 to 364 s each on 16 vCPUs (AMD EPYC).", "r²SCAN optical spectrum in VASP, 4 runs (99 to 102 atoms): 792 to 1,002 s each on 16 vCPUs (AMD EPYC, Intel Xeon).", "r²SCAN response to a field in VASP (again, by damped steps, as the Born charges had missed their sum rule) (102 atoms): 2,618 s on 16 vCPUs (Intel Xeon)."]}